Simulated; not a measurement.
{"material": "Al0.67Sc0.33N with Zn on 4.17% of the cation sites and Si on 4.17% of the cation sites, stress-free", "series": ["Wurtzites with 2 Zn on cation sites and 2 Si on cation sites, in a cell of 48 formula units, stress-free: the host changes", "Al0.67Sc0.33N with 2 X on cation sites and 2 Si on cation sites, in a cell of 48 formula units, stress-free: the element X changes", "Al0.67Sc0.33N with 2 Zn on cation sites and 2 X on cation sites, in a cell of 48 formula units, stress-free: the element X changes", "Al0.67Sc0.33N with n Zn on cation sites and n Si on cation sites, in a cell of 48 formula units, stress-free: the number n changes"], "method": "Plane-wave PAW DFT in our DFT code, with static nuclei, in a neutral periodic cell of 48 formula units, Al28Sc16Si2Zn2N48. Structures were searched with the learned potential PET-MAD, which also proposed the steps, and relaxed on r²SCAN+rVV10's forces at the k-point (¼, ¼, ¼). Values in r²SCAN, PBEsol and LDA are each relaxed again in that functional, on its own lattice, and HSE06's are single points on the r²SCAN+rVV10 structures. Energies, gaps and charges are taken on four k-points that include Γ, after a search for lower electronic states, which also tries spin in the main method, and in the others if the gap is narrow. A gap is between the last filled and the first empty level there, a defect's included. The smooth cutoff is centred at 570 eV, or 510 eV in HSE06. The cell's size and c/a are free, and it keeps its hexagonal shape. The cations are in one fixed quasi-random arrangement. Coordinations are Hoppe's effective ones, with their weighted bond lengths. The dopants' and vacancies' sites aren't searched again in the reversed state, so it can differ in energy. Uniform reversal is a climbing elastic band on which the columns of atoms along c are held in step. The atoms are otherwise free. A barrier is its top over the starting state. That top wasn't tested for a second unstable direction, so a lower way may lie beside it. The polarisation is half the charge that a reversal moves along c, by Berry phases. Those phases, and the images' and the reversed state's energies, are at (¼, ¼, ¼). The steepest slope is the field along c at which the band's own path would run downhill throughout. Nothing is relaxed in a field, so it only estimates the intrinsic coercive field. Real films switch by nuclei and moving walls, at lower fields. The free path holds no atoms, and its barrier depends on the cell's size. It was searched with PET-MAD, on which its way between the saddles rests. The other methods have only the saddle that is highest in the main one.", "known_errors": ["The checks against measurements give mean differences, for r²SCAN+rVV10 unless another method is named. Our marks were set beforehand. A value's is in brackets, and changes between compositions or stresses have to be within 50% of their size, with 80% going the right way.", "The polarisation, against the remanent one of AlScN, AlBN, AlYN, AlGdN, GaScN and ZnMgO films: 7% off on 15 values (mark 10%); the changes are 37% off; 6 of 6 go the right way. This met our marks.", "The steepest slope of a uniform reversal's energy against its polarisation, in stress-free cells, against alloy films' coercive fields: 4.0 times as large on 9 values (mark 50%). This missed our marks. In clamped AlScN it's 6 times. Films switch by nuclei and moving walls.", "That slope's relative changes, against those of coercive fields: the changes are 39% off; 12 of 14 go the right way. This met our marks.", "Barriers have no measured values. Other dopants weren't checked, nor the effects of vacancies.", "VASP's r²SCAN+rVV10 differs by 1% on 6 barriers (of 228 meV per formula unit on average).", "In undoped crystals, on 24 barriers (of 409 meV per formula unit on average), the differences from the RPA are 3% for r²SCAN+rVV10, 4% for r²SCAN, 8% for PBEsol, 4% for LDA and 2% for HSE06.", "The free path is searched twice, the second time harder, and the lower sound one is kept. ", "Our DFT code warns that the Berry phases' mesh is coarse, but 2×2×4 k-points changed 7 polarisations by 0.2% at most.", "Another quasi-random arrangement of the dopants changed 12 uniform barriers by 4% on average, and 19 meV per formula unit at most."], "starting_state": {"r²SCAN+rVV10": {"a_A": 3.257, "c_A": 5.013, "c_over_a": 1.539, "mean_u": 0.3933, "least_and_most_buckling_of_a_column_A": [0.35, 0.63], "volume_per_cation_site_A3": 23.03, "by_element": {"Al": {"coordination": 3.9, "bond_A": 1.905, "bader_charge_e": 2.49}, "Sc": {"coordination": 4.0, "bond_A": 2.071, "bader_charge_e": 1.88}, "Si": {"coordination": 3.9, "bond_A": 1.785, "bader_charge_e": 3.12}, "Zn": {"coordination": 3.9, "bond_A": 2.03, "bader_charge_e": 1.08}, "N": {"coordination": 3.7, "bond_A": 1.939, "bader_charge_e": -2.26}}}, "gap_eV": {"r²SCAN+rVV10": 3.31, "HSE06": 4.2}}, "uniform_reversal": {"by the layered hexagonal structure": {"motion": "Each buckled layer flattens, and buckles the other way.", "barrier_meV_per_formula_unit": {"r²SCAN+rVV10": 89.2, "r²SCAN": 98.8, "PBEsol": 59.8, "LDA": 52.6, "HSE06": 88.3}, "polarisation_uC_per_cm2": {"r²SCAN+rVV10": 112.6, "r²SCAN": 113.3, "PBEsol": 111.0, "LDA": 111.4}, "steepest_slope_as_a_field_there_and_back_MV_per_cm": {"r²SCAN+rVV10": [12.1, 12.1], "r²SCAN": [13.2, 13.4], "PBEsol": [8.9, 8.9], "LDA": [8.1, 8.1]}, "reversed_state's_energy_meV_per_formula_unit": {"r²SCAN+rVV10": 3.5, "r²SCAN": 3.3, "PBEsol": 3.4, "LDA": 3.6}, "r²SCAN+rVV10": {"anions'_mean_travel_against_the_cations_A": 1.071, "effective_charge_of_an_anion_over_that_travel_e": -3.02, "images": {"charge_switched_uC_per_cm2": [0.0, 7.6, 18.1, 33.1, 54.2, 82.5, 116.3, 144.5, 172.3, 193.0, 207.8, 218.0, 225.2], "energy_meV_per_formula_unit": [0.0, 6.1, 22.8, 48.4, 74.8, 86.6, 84.3, 88.7, 76.8, 51.1, 26.2, 9.5, 3.5], "largest_force_left_eV_per_A": 0.04}}, "top": {"r²SCAN+rVV10": {"a_A": 3.407, "c_A": 4.373, "c_over_a": 1.283, "mean_u": 0.5276, "least_and_most_buckling_of_a_column_A": [-0.14, -0.07], "volume_per_cation_site_A3": 21.98, "by_element": {"Al": {"coordination": 4.2, "bond_A": 1.951, "bader_charge_e": 2.51}, "Sc": {"coordination": 4.7, "bond_A": 2.108, "bader_charge_e": 1.88}, "Si": {"coordination": 4.0, "bond_A": 1.815, "bader_charge_e": 3.11}, "Zn": {"coordination": 3.9, "bond_A": 2.044, "bader_charge_e": 1.08}, "N": {"coordination": 4.2, "bond_A": 1.986, "bader_charge_e": -2.27}}}, "gap_eV": {"r²SCAN+rVV10": 2.09, "HSE06": 2.92}}}}, "lowest_free_path_found": {"search": "PET-MAD relaxed 10 paths, towards 1 reversed state. The one that was kept, by its r²SCAN+rVV10 top, began as the route by the layered hexagonal structure, taken by single columns. It has 19 high summits in PET-MAD, of which r²SCAN+rVV10 refined 2.", "barrier_meV_per_formula_unit": {"r²SCAN+rVV10": 68.0, "r²SCAN": 65.5, "PBEsol": 64.4, "HSE06": 64.8}, "r²SCAN+rVV10": {"barrier_eV_per_cell": 3.26, "barrier_over_the_lowest_uniform_one": 0.76, "columns_at_the_top": {"under a fifth of the way": 7, "on their way": 1, "over four fifths of the way": 16}}, "top": {"r²SCAN+rVV10": {"a_A": 3.277, "c_A": 5.005, "c_over_a": 1.527, "mean_u": 0.5338, "least_and_most_buckling_of_a_column_A": [-0.63, 0.61], "volume_per_cation_site_A3": 23.28, "by_element": {"Al": {"coordination": 3.9, "bond_A": 1.9, "bader_charge_e": 2.49}, "Sc": {"coordination": 4.0, "bond_A": 2.075, "bader_charge_e": 1.88}, "Si": {"coordination": 4.0, "bond_A": 1.778, "bader_charge_e": 3.13}, "Zn": {"coordination": 3.9, "bond_A": 2.024, "bader_charge_e": 1.09}, "N": {"coordination": 3.7, "bond_A": 1.935, "bader_charge_e": -2.26}}}, "gap_eV": {"r²SCAN+rVV10": 3.15, "HSE06": 4.0}}}, "changes": {"from": "AlN with Sc on 33.3% of the cation sites, stress-free", "the barrier to uniform reversal by the layered hexagonal structure, in meV per formula unit": {"r²SCAN+rVV10": 7.4, "r²SCAN": 7.6, "PBEsol": 7.1, "LDA": 6.6, "HSE06": 8.0, "methods_agree_on_the_sign": "yes"}, "the barrier on the lowest free path found, in meV per formula unit": {"r²SCAN+rVV10": 8.0, "r²SCAN": 7.4, "PBEsol": 7.5, "HSE06": 7.9, "methods_agree_on_the_sign": "yes among these, but there is no value in LDA"}, "the polarisation that reverses by the layered hexagonal structure, in μC/cm²": {"r²SCAN+rVV10": 2.1, "r²SCAN": 2.0, "PBEsol": 2.6, "LDA": 2.8, "methods_agree_on_the_sign": "yes"}}, "r²SCAN+rVV10_structure_at_the_top_by_the_layered_hexagonal_structure": {"cell_A": [[10.221, 0.0, 0.0], [0.0, 11.802, 0.0], [0.0, 0.0, 8.745]], "fractional_positions": {"Al": "0.9985 0.0100 0.9614; 0.1611 0.2505 0.9702; 0.9974 0.1613 0.2142; 0.9954 0.0070 0.4690; 0.1587 0.2437 0.4620; 0.9954 0.1713 0.7165; 0.1601 0.9263 0.2182; 0.9906 0.5009 0.4607; 0.9931 0.6764 0.7199; 0.1600 0.9241 0.7104; 0.3306 0.1664 0.2156; 0.5010 0.4147 0.2137; 0.5052 0.2502 0.4626; 0.3281 0.4941 0.9648; 0.5043 0.7440 0.9557; 0.5045 0.9163 0.2166; 0.5092 0.7514 0.4749; 0.5083 0.9144 0.7149; 0.8351 0.2469 0.9661; 0.6711 0.1617 0.2255; 0.6703 0.9983 0.4646; 0.8348 0.2440 0.4660; 0.6713 0.1649 0.7080; 0.8390 0.9229 0.2252; 0.6704 0.4983 0.4732; 0.8338 0.7522 0.4648; 0.6789 0.6696 0.7114; 0.8359 0.9225 0.7063", "Sc": "0.1636 0.4105 0.2278; 0.9968 0.4947 0.9690; 0.1635 0.7575 0.9681; 0.1540 0.7528 0.4627; 0.3325 0.9971 0.9683; 0.5058 0.2498 0.9802; 0.3378 0.9999 0.4672; 0.3318 0.1728 0.7192; 0.5115 0.4164 0.7290; 0.3393 0.6683 0.2181; 0.3365 0.4922 0.4722; 0.3312 0.6686 0.7176; 0.6718 0.9993 0.9698; 0.8246 0.4087 0.2216; 0.8325 0.7582 0.9692; 0.6678 0.6654 0.2207", "Si": "0.1528 0.4089 0.7032; 0.8382 0.4103 0.7054", "Zn": "0.9981 0.6717 0.2011; 0.6704 0.5009 0.9664", "N": "0.9991 0.0051 0.2350; 0.1611 0.2335 0.2333; 0.9972 0.1674 0.4876; 0.1488 0.4072 0.4843; 0.9972 0.0081 0.7263; 0.1507 0.2616 0.7297; 0.9985 0.1711 0.9738; 0.1719 0.4088 0.9777; 0.9938 0.5041 0.2356; 0.1668 0.7647 0.2258; 0.9838 0.6567 0.5049; 0.1536 0.9288 0.4797; 0.9972 0.4774 0.7216; 0.1575 0.7627 0.7252; 0.9986 0.6648 0.9492; 0.1521 0.9308 0.9815; 0.3374 0.0013 0.2280; 0.5022 0.2470 0.2349; 0.3326 0.1807 0.4765; 0.5125 0.4094 0.4868; 0.3351 0.9922 0.7263; 0.5150 0.2435 0.7309; 0.3215 0.1733 0.9842; 0.4928 0.4229 0.9801; 0.3409 0.4900 0.2320; 0.5037 0.7615 0.2397; 0.3420 0.6700 0.4796; 0.5151 0.9127 0.4858; 0.3036 0.4837 0.7290; 0.5142 0.7508 0.7234; 0.3427 0.6584 0.9726; 0.5022 0.9015 0.9780; 0.6666 0.9995 0.2369; 0.8359 0.2335 0.2382; 0.6681 0.1643 0.4771; 0.8352 0.4085 0.4873; 0.6720 0.0028 0.7227; 0.8313 0.2564 0.7225; 0.6816 0.1695 0.9880; 0.8290 0.4025 0.9712; 0.6542 0.4918 0.2512; 0.8371 0.7637 0.2385; 0.6710 0.6657 0.4864; 0.8360 0.9214 0.4776; 0.6991 0.5005 0.7129; 0.8318 0.7621 0.7218; 0.6614 0.6677 0.9736; 0.8481 0.9292 0.9861"}}, "notes_on_the_results": {"doubts": ["In LDA no saddle was found near the free path's top, so it has no value there."]}, "run_times": ["one route's r²SCAN+rVV10 relaxations and elastic bands in our DFT code, with starts and steps from PET-MAD (96 atoms): 615 s on 8 vCPUs (AMD EPYC 9755).", "a search for paths with PET-MAD, and its r²SCAN+rVV10 saddles in our DFT code, 2 runs (96 atoms): 2,739 to 6,230 s each on 16 vCPUs (AMD EPYC 9755, Intel Xeon 6975P-C).", "r²SCAN+rVV10 single points in our DFT code, with a search for lower electronic states and Bader charges (96 atoms): 781 s on 8 vCPUs (AMD EPYC 9755).", "the phases, bands and saddle relaxed again in r²SCAN, in our DFT code, with steps from PET-MAD (96 atoms): 670 s on 8 vCPUs (AMD EPYC 9755).", "r²SCAN single points in our DFT code, with a search for lower electronic states (96 atoms): 441 s on 8 vCPUs (AMD EPYC 9755).", "the phases, bands and saddle relaxed again in PBEsol, in our DFT code, with steps from PET-MAD (96 atoms): 409 s on 8 vCPUs (AMD EPYC 9755).", "PBEsol single points in our DFT code, with a search for lower electronic states (96 atoms): 133 s on 8 vCPUs (AMD EPYC 9755).", "the phases, bands and saddle relaxed again in LDA, in our DFT code, with steps from PET-MAD (96 atoms): 650 s on 8 vCPUs (AMD EPYC 9755).", "LDA single points in our DFT code, with a search for lower electronic states (96 atoms): 89 s on 8 vCPUs (AMD EPYC 9755).", "HSE06 single points in our DFT code, with a search for lower electronic states (96 atoms): 39 s on one H100.", "r²SCAN+rVV10 single points in our DFT code, with a search for lower electronic states and Berry phases (96 atoms): 480 s on 8 vCPUs (AMD EPYC 9755).", "r²SCAN single points in our DFT code, with a search for lower electronic states and Berry phases (96 atoms): 471 s on 8 vCPUs (AMD EPYC 9755).", "PBEsol single points in our DFT code, with a search for lower electronic states and Berry phases (96 atoms): 127 s on 8 vCPUs (AMD EPYC 9755).", "LDA single points in our DFT code, with a search for lower electronic states and Berry phases (96 atoms): 120 s on 8 vCPUs (AMD EPYC 9755)."]}